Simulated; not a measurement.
{"film": "amorphous In–Sn–Zn oxide (In:Sn:Zn = 4:1:1)", "defect": "one added H", "series": "Added H atoms in amorphous In–Sn–Zn oxide (In:Sn:Zn = 4:1:1), from site to site", "method": "Plane-wave PAW DFT in our DFT code, at the one k-point (¼, ¼, ¼) and at the film's own fixed lattice. r²SCAN found the structures, with the middle of a smooth cutoff at 330 eV in the searches and then at 540 eV. HSE06, DD-PBE0 and HISS are single points at those structures, at 510 eV. DD-PBE0 has 1/ε∞ = 0.248 of exact exchange, by the film's calculated ε∞, and HISS is a double range-separated hybrid. An even number of electrons was relaxed without spin, and then tested for a lower magnetic state in r²SCAN, but in the hybrids only at saddles with a narrow gap. \"HSE06, relaxed\" is no single point, but has each structure converged again in HSE06. At each charge DFT relaxed starting structures about the site, and for a full shell that stayed there a learned potential proposed more. The lowest form at the site was taken, which needn't be the lowest in the cell. Where hops were searched, it then settled, step by step, into any lower minimum that it reaches with its electrons kept, either over less than 0.2 eV or, if that minimum is no hop away, by a way no higher than its lowest hop. Values are for the settled form unless they say otherwise. H was searched throughout one sphere, of radius 3.5 Å about an O, so its forms lie at different places. At +1 it's a hydroxyl. At −1 it was searched as H⁻ on metal, and separately as a hydroxyl beside two electrons that metals trap within 4.2 Å of the H, and a level takes the lower of those in each method unless it says otherwise. That second search mostly began by drawing two metals together as the O between them made way, or by making room for a lone pair on any Sn, Sb or Ge. It had no learned potential, hops or settling, so how fast its form arises is unknown, and charge 0 wasn't started from it. A hop moves an O or H by over 1.5 Å to another site, or changes what an H is bonded to. It keeps any trapped electrons at every minimum and saddle on its way, and in r²SCAN has a barrier back of at least 0.15 eV. Its barrier is r²SCAN's highest saddle over the start, with no zero-point energy or correction for images. Where it has several, those within 0.1 eV of that one were tested too, and some lower ones, as where its prefactor is large. Its rate adds the waiting time over any of them that lengthens the wait by a quarter or more in some method. An untested one may still be the slowest. A rate is along that one way, and counts no time in any minimum but the start. A hop's end may fall further. A single hop may be undone, so these aren't the activation energies of diffusion. Climbing-image nudged elastic bands (NEBs) ran towards the likeliest neighbouring minima. A saddle was sought at each hump, and any that converged was relaxed down both sides, until saddles, or NEBs with no hump, joined the two ends, or a few rounds had run. The lowest hops found are given, with each sort of end in turn. Rates are from harmonic transition-state theory with quantum modes and no thermal expansion, times Skodje and Truhlar's tunnelling factor for a parabolic barrier. A prefactor is one saddle's rate divided by exp(−barrier/kT), so it includes the zero-point energy, which the barrier leaves out. Every method's rate has r²SCAN's prefactor, in which any other mode within 15 cm⁻¹ of zero counts as 15. The modes are the whole cell's, at the lower cutoff. Structures and charges are r²SCAN's. A metal counts as bonded to O and to H within 2.65 and 2.45 Å for In, 2.6 and 2.35 Å for Sn and 2.5 and 2.25 Å for Zn. A bond to O is broken or made if it passes that by 0.15 Å on both sides. Coordinates are in Å from the O, the vacant site, the H or the middle of two H.", "film's_making": "The film is modelled by 6 cubic and periodic cells of 150 atoms, with no surface and no hydrogen of their own. They're fully oxidised (In at +3, Sn at +4, Zn at +2), so no cation dopes them, and they have no carriers. A learned potential cooled each from a melt, at 30 K/ps from 1,900 to 700 K, at no pressure. Its cations began mixed at random, and cells so small can't show whether they would separate. r²SCAN relaxed the cells to zero pressure, though a cube keeps a shear stress, mostly of 1 to 2 GPa, and aged them: it put a vacancy (neutral, and +2) or a proton at each O, or a hydride beside each metal atom, relaxed, undid that and relaxed again, and kept forms that were over 0.04 eV lower with no O–O or metal–metal bond. A wider search can still find lower ones. A sputtered or ALD film isn't made so, and its structure may differ.", "known_errors": "A random sample of defects was repeated, across some tens of amorphous oxides of In or Sn with various other cations. At the same structures, 55 r²SCAN barriers differed in VASP by 0.04 eV (root mean square; 5% of their mean). Against the RPA at the same structures, 227 barriers differed by 14% of their mean in r²SCAN, 8% in HSE06, 7% in DD-PBE0 and 18% in HISS (root mean squares). On average r²SCAN's were 7% lower, and HISS's 7% higher. The following tests are of the same methods in amorphous In–Ga–Zn oxides, and not in this film. At 34 sites r²SCAN's search was repeated with twice the effort and another seed. Of their 50 lowest barriers, 37 stayed within 0.05 eV. The rest moved by a median of 24%, and three several-fold, mostly as the defect began in another form. At the full cutoff and with opposite finite differences, 12 hops' r²SCAN prefactors moved by 0.08 of a decade (root mean square; 20%), but the harmonic approximation itself wasn't tested. Converged again in cells eight times as large, in r²SCAN at the lower cutoff, 61 barriers moved by 0.10 eV (root mean square; 12% of their mean), and most where the defect rearranges the film widely. Nine more had saddles whose filled level lay over r²SCAN's conduction edge or within 0.3 eV of it, and at least four of those ionised. Even with their electrons kept at the defect, the nine fell by 25% on average (17% in HSE06 at those structures), and two by over 75%. ", "lab_check": "Nothing that this method gives for defects in this film has been checked against measurements. Against six measured amorphous oxides with Sn or Mg, HSE06's gaps were on average 31% too narrow, and HISS's and DD-PBE0's 12 and 15% off (root mean squares). What follows is of the same method in oxides of In, Ga and Zn alone. We found no measurement of single hops in a film, or of H⁻'s, so only H⁺'s long-range diffusion was tested. For H⁺ in crystalline In₂O₃, HSE06's diffusivity at 450 °C was 6 times the measured one, within our bar of 30 times, but its activation energy was 44% (0.21 eV) too high, which misses our bar of 25%. In amorphous InGaZnO₄, HSE06's diffusivity (a geometric mean of eight cells) was off from four measured ones by a factor of 12 (from the logarithms' root mean square), within the bar of 30, being about 12 times too low at 100 °C and 19 times too high at 400. Its activation energy was 54% (0.44 eV) over the slope through those four, which misses the bar of 25%, and the other methods' were 46 to 68% over. The search was widened after the first comparison, in which HSE06 had a factor of 14 and 61%. The four are from one study, by way of a later paper's figure, of films rich in H whose ratio we took to be 1:1:1, and don't lie on one line: deuterium's slope up to 200 °C is 0.89 eV, and H's from 300 °C is 1.29. In crystalline ZnO, where we set no bar as measured slopes disagree, HSE06's diffusivity at 300 °C was about 85 times two measured ones, which traps may lower. Models of films' anneals and transistors' drift that were built on like calculations have missed their tests against measurements.", "cell": {"atoms": "In40 Sn10 Zn10 O90", "side_Å": 12.52, "film's_density_g/cm³": 6.72}, "site": "cell 1, site 82, an O that was chosen at random, apart from its cell's others", "charges": [{"charge": "+1", "start": {"hydrogen_is": "a hydroxyl", "hydrogen": [{"nearest_O_Å": 1.017, "next_O_Å": 1.53, "between_those_O_Å": 2.55, "nearest_O's_metals": "Sn at 2.04 Å (6 O), In at 2.12 Å (5 O)", "Bader_charge_e": 0.64}]}, "search": "14 relaxations at neighbouring places, 28 NEBs and 36 saddles", "hops": [{"hop": "the proton moves to another O", "saddles_on_the_way": 4, "H_moves_Å": [4.43], "film's_change": {"furthest_move": "O by 1.28 Å", "move_over_0.5_Å": "2 O", "bonds_broken": "1 In–O", "bonds_made": "1 In–O"}, "saddle": {"its_unstable_mode_moves_most": "H", "hydrogen": [{"nearest_O_Å": 1.19, "next_O_Å": 1.23, "between_those_O_Å": 2.31, "nearest_O's_metals": "In at 2.07 Å (5 O), Sn at 2.13 Å (6 O), In at 2.40 Å (6 O)", "Bader_charge_e": 0.59}], "atoms_within_3.5_Å_of_the_moving_H_xyz": "H 0.00 0.00 0.00; O 0.59 -0.25 -1.00; O -0.45 0.90 0.71; Sn 0.94 1.83 -0.67; O -2.10 -1.15 0.07; In -1.66 0.09 -1.75; In 0.14 0.10 2.56; In 1.72 -1.95 -1.33; O -0.42 1.91 -2.19; O 2.58 1.59 0.48; O 1.72 -1.28 2.38; In -2.76 1.07 1.37; O 0.55 -3.26 0.21; Sn -1.43 -2.96 0.49; O -1.18 -1.85 -2.51", "imaginary_wavenumber_cm⁻¹": 927}, "end": {"hydrogen_is": "a hydroxyl", "hydrogen": [{"nearest_O_Å": 0.992, "next_O_Å": 1.66, "between_those_O_Å": 2.61, "nearest_O's_metals": "In at 2.13 Å (5 O), Sn at 2.15 Å (5 O), In at 2.56 Å (6 O)", "Bader_charge_e": 0.6}]}, "end_over_the_start_eV": {"r²SCAN": 0.71, "HSE06": 0.74, "DD-PBE0": 0.74, "HISS": 0.8, "HSE06, relaxed": 0.75}, "barrier_eV": {"r²SCAN": 1.02, "HSE06": 1.04, "DD-PBE0": 1.04, "HISS": 1.13, "HSE06, relaxed": 1.04}, "barrier's_range_across_methods": {"eV": 0.11, "percent_of_their_mean": 10}, "repeats": [{"method": "r²SCAN in VASP 6.6.1, with its usual PAW potentials (In_d, Sn_d, Zn, O and H), at 600 eV and at the same k-point and structures. Where a filled level lies within 0.5 eV of the conduction edge, the lower of a singlet and a triplet is taken. A charged cell's PBEsol start warns of BRMIX, as it begins from neutral atoms.", "barrier_eV": 1.03}], "zero-point_change_eV": -0.1, "other_saddles_that_slow_it": [{"over_r²SCAN's_highest_eV": {"r²SCAN": -0.19, "HSE06": -0.24, "DD-PBE0": -0.25, "HISS": -0.37}, "imaginary_wavenumber_cm⁻¹": 252, "zero-point_change_eV": 0.02, "prefactor_THz": {"100 °C": 4.9, "250 °C": 6.8, "400 °C": 8.3}}], "rates": {"100 °C": {"prefactor_THz": 320.0, "log10_of_the_rate_per_second": {"r²SCAN": 0.7, "HSE06": 0.5, "DD-PBE0": 0.4, "HISS": -0.7, "HSE06, relaxed": 0.4}, "range_in_decades": 1.4, "H's_rate_over_D's": 3.1}, "250 °C": {"prefactor_THz": 130.0, "log10_of_the_rate_per_second": {"r²SCAN": 4.2, "HSE06": 4.1, "DD-PBE0": 4.0, "HISS": 3.3, "HSE06, relaxed": 4.0}, "range_in_decades": 0.9, "H's_rate_over_D's": 2.1}, "400 °C": {"prefactor_THz": 81.0, "log10_of_the_rate_per_second": {"r²SCAN": 6.2, "HSE06": 6.1, "DD-PBE0": 6.0, "HISS": 5.5, "HSE06, relaxed": 6.0}, "range_in_decades": 0.7, "H's_rate_over_D's": 1.7}}, "notes": ["Its rates, and H's over D's (in r²SCAN), count the other saddle given too, while the barrier and the prefactor beside them are those of r²SCAN's highest alone. A height over it is from single points at both saddles, as the search left them, with spin tested only at a narrow gap. Relaxed HSE06 takes HSE06's."]}, {"hop": "the proton moves to another O", "saddles_on_the_way": 1, "H_moves_Å": [3.2], "film's_change": {"furthest_move": "O by 1.20 Å", "move_over_0.5_Å": "2 O", "bonds_made": "2 In–O"}, "saddle": {"its_unstable_mode_moves_most": "H", "hydrogen": [{"nearest_O_Å": 1.217, "next_O_Å": 1.22, "between_those_O_Å": 2.43, "nearest_O's_metals": "In at 2.04 Å (5 O), Sn at 2.12 Å (5 O), In at 2.63 Å (6 O)", "Bader_charge_e": 0.61}], "atoms_within_3.5_Å_of_the_moving_H_xyz": "H 0.00 0.00 0.00; O 0.73 0.67 0.71; O -0.92 -0.61 -0.54; In -1.78 1.30 0.28; In 2.05 -0.88 0.60; O 1.81 -0.99 -1.49; O -2.03 -0.12 1.93; In -1.15 -0.13 -2.65; O -0.38 2.93 -0.21; Sn 0.79 2.66 1.45; O 0.75 -2.21 2.19; Sn -1.57 -2.64 -0.96; Sn -1.22 -1.83 2.43; O -2.68 1.03 -1.65; O 0.38 -3.30 -0.74; O 0.22 1.32 -3.15; O -0.61 2.02 2.70", "imaginary_wavenumber_cm⁻¹": 1000}, "end": {"hydrogen_is": "a hydroxyl", "hydrogen": [{"nearest_O_Å": 1.021, "next_O_Å": 1.55, "between_those_O_Å": 2.56, "nearest_O's_metals": "Sn at 2.13 Å (6 O), In at 2.23 Å (5 O), In at 2.32 Å (6 O)", "Bader_charge_e": 0.61}]}, "end_over_the_start_eV": {"r²SCAN": 0.37, "HSE06": 0.34, "DD-PBE0": 0.34, "HISS": 0.31, "HSE06, relaxed": 0.34}, "barrier_eV": {"r²SCAN": 1.09, "HSE06": 1.1, "DD-PBE0": 1.11, "HISS": 1.15, "HSE06, relaxed": 1.1}, "barrier's_range_across_methods": {"eV": 0.06, "percent_of_their_mean": 5}, "zero-point_change_eV": -0.11, "rates": {"100 °C": {"prefactor_THz": 500.0, "log10_of_the_rate_per_second": {"r²SCAN": 0.0, "HSE06": -0.2, "DD-PBE0": -0.2, "HISS": -0.8, "HSE06, relaxed": -0.2}, "range_in_decades": 0.8, "H's_rate_over_D's": 4.3}, "250 °C": {"prefactor_THz": 160.0, "log10_of_the_rate_per_second": {"r²SCAN": 3.7, "HSE06": 3.6, "DD-PBE0": 3.5, "HISS": 3.2, "HSE06, relaxed": 3.6}, "range_in_decades": 0.6, "H's_rate_over_D's": 2.7}, "400 °C": {"prefactor_THz": 95.0, "log10_of_the_rate_per_second": {"r²SCAN": 5.8, "HSE06": 5.7, "DD-PBE0": 5.7, "HISS": 5.4, "HSE06, relaxed": 5.7}, "range_in_decades": 0.4, "H's_rate_over_D's": 2.1}}}, {"hop": "the proton moves to another O", "saddles_on_the_way": 1, "H_moves_Å": [2.85], "film's_change": {"furthest_move": "O by 1.20 Å", "move_over_0.5_Å": "2 O", "bonds_made": "2 In–O"}, "saddle": {"its_unstable_mode_moves_most": "H", "hydrogen": [{"nearest_O_Å": 1.242, "next_O_Å": 1.26, "between_those_O_Å": 2.42, "nearest_O's_metals": "Sn at 2.16 Å (6 O), In at 2.23 Å (6 O), In at 2.26 Å (5 O)", "Bader_charge_e": 0.61}], "atoms_within_3.5_Å_of_the_moving_H_xyz": "H 0.00 0.00 0.00; O 0.44 -1.00 -0.60; O -0.23 0.63 1.06; In 0.65 -1.18 1.65; O -2.30 -0.97 0.25; In 1.10 0.19 -2.37; O 2.12 1.34 -1.08; O -0.95 1.10 -2.33; In -2.35 -0.34 -1.81; In -2.62 0.95 1.18; Sn -0.14 2.54 2.05; Sn 0.08 -2.83 -1.68; O -1.47 2.91 0.54; O 2.37 -0.33 2.51", "imaginary_wavenumber_cm⁻¹": 1307}, "end": {"hydrogen_is": "a hydroxyl", "hydrogen": [{"nearest_O_Å": 1.018, "next_O_Å": 1.56, "between_those_O_Å": 2.57, "nearest_O's_metals": "Sn at 2.15 Å (6 O), In at 2.25 Å (5 O), In at 2.32 Å (6 O)", "Bader_charge_e": 0.61}]}, "end_over_the_start_eV": {"r²SCAN": 0.35, "HSE06": 0.32, "DD-PBE0": 0.32, "HISS": 0.3, "HSE06, relaxed": 0.32}, "barrier_eV": {"r²SCAN": 1.17, "HSE06": 1.27, "DD-PBE0": 1.28, "HISS": 1.44, "HSE06, relaxed": 1.27}, "barrier's_range_across_methods": {"eV": 0.27, "percent_of_their_mean": 21}, "zero-point_change_eV": -0.14, "rates": {"100 °C": {"prefactor_THz": 4700.0, "log10_of_the_rate_per_second": {"r²SCAN": -0.2, "HSE06": -1.5, "DD-PBE0": -1.6, "HISS": -3.8, "HSE06, relaxed": -1.5}, "range_in_decades": 3.6, "H's_rate_over_D's": 6.7}, "250 °C": {"prefactor_THz": 830.0, "log10_of_the_rate_per_second": {"r²SCAN": 3.6, "HSE06": 2.7, "DD-PBE0": 2.6, "HISS": 1.1, "HSE06, relaxed": 2.7}, "range_in_decades": 2.6, "H's_rate_over_D's": 3.1}, "400 °C": {"prefactor_THz": 420.0, "log10_of_the_rate_per_second": {"r²SCAN": 5.8, "HSE06": 5.1, "DD-PBE0": 5.1, "HISS": 3.8, "HSE06, relaxed": 5.1}, "range_in_decades": 2.0, "H's_rate_over_D's": 2.3}}}]}, {"charge": "−1", "start": {"hydrogen_is": "H on metal", "hydrogen": [{"nearest_O_Å": 2.528, "its_metals": "Sn at 1.75 Å (4 O)", "Bader_charge_e": -0.35}]}, "search": "22 relaxations at neighbouring places, 16 NEBs and 16 saddles", "ionising": "It can give electrons to the conduction band, as it becomes a hydroxyl. In r²SCAN the lowest such way found has its top 0.63 eV over the start. That is only an upper bound, and has no rate, since the band lies well over its true edge at this k-point.", "hops": [{"hop": "H moves among the metals", "saddles_on_the_way": 2, "at_the_highest": "a rearrangement on the way", "H_moves_Å": [2.05], "film's_change": {"furthest_move": "O by 1.34 Å", "move_over_0.5_Å": "3 O, 1 Zn and 1 Sn", "bonds_broken": "1 In–O, 1 Sn–O and 1 Zn–O", "bonds_made": "1 In–O and 2 Zn–O"}, "saddle": {"its_unstable_mode_moves_most": "H", "hydrogen": [{"nearest_O_Å": 2.219, "its_metals": "In at 1.97 Å (5 O), Sn at 2.06 Å (5 O)", "Bader_charge_e": -0.42}], "atoms_within_3.5_Å_of_the_moving_H_xyz": "H 0.00 0.00 0.00; In -1.34 0.14 -1.44; Sn -0.52 -0.32 1.97; O 1.93 1.09 0.19; O -2.21 -0.04 0.69; Zn 1.88 0.32 -1.52; O -0.64 -2.21 1.29; O 2.04 -1.55 -1.26; O 0.44 0.80 -2.72; O -1.30 2.41 -1.27; In -1.16 2.70 0.79; O -0.73 1.62 2.48; O 1.32 -0.33 2.91; O -1.08 -1.76 -2.49; In 2.96 0.14 1.72", "imaginary_wavenumber_cm⁻¹": 73}, "end": {"hydrogen_is": "H on metal", "hydrogen": [{"nearest_O_Å": 2.529, "its_metals": "In at 1.74 Å (5 O)", "Bader_charge_e": -0.34}]}, "end_over_the_start_eV": {"r²SCAN": 0.32, "HSE06": 0.39, "DD-PBE0": 0.39, "HISS": 0.54, "HSE06, relaxed": 0.38}, "barrier_eV": {"r²SCAN": 0.54, "HSE06": 0.55, "DD-PBE0": 0.55, "HISS": 0.66, "HSE06, relaxed": 0.56}, "barrier's_range_across_methods": {"eV": 0.13, "percent_of_their_mean": 23}, "repeats": [{"method": "r²SCAN in VASP 6.6.1, with its usual PAW potentials (In_d, Sn_d, Zn, O and H), at 600 eV and at the same k-point and structures. Where a filled level lies within 0.5 eV of the conduction edge, the lower of a singlet and a triplet is taken. A charged cell's PBEsol start warns of BRMIX, as it begins from neutral atoms.", "barrier_eV": 0.53}], "zero-point_change_eV": -0.08, "rates": {"100 °C": {"prefactor_THz": 23.0, "log10_of_the_rate_per_second": {"r²SCAN": 6.1, "HSE06": 5.9, "DD-PBE0": 5.9, "HISS": 4.4, "HSE06, relaxed": 5.9}, "range_in_decades": 1.7, "H's_rate_over_D's": 1.4}, "250 °C": {"prefactor_THz": 16.0, "log10_of_the_rate_per_second": {"r²SCAN": 8.0, "HSE06": 7.9, "DD-PBE0": 7.9, "HISS": 6.8, "HSE06, relaxed": 7.8}, "range_in_decades": 1.2, "H's_rate_over_D's": 1.2}, "400 °C": {"prefactor_THz": 13.0, "log10_of_the_rate_per_second": {"r²SCAN": 9.1, "HSE06": 9.0, "DD-PBE0": 9.0, "HISS": 8.1, "HSE06, relaxed": 9.0}, "range_in_decades": 1.0, "H's_rate_over_D's": 1.2}}}, {"hop": "H moves among the metals", "saddles_on_the_way": 2, "H_moves_Å": [2.7], "film's_change": {"furthest_move": "O by 1.42 Å", "move_over_0.5_Å": "3 O and 1 Sn", "bonds_broken": "1 In–O and 1 Sn–O", "bonds_made": "2 In–O and 1 Zn–O"}, "saddle": {"its_unstable_mode_moves_most": "H", "hydrogen": [{"nearest_O_Å": 2.106, "its_metals": "Sn at 1.74 Å (5 O)", "Bader_charge_e": -0.31}], "atoms_within_3.5_Å_of_the_moving_H_xyz": "H 0.00 0.00 0.00; Sn -1.34 1.08 -0.25; O 1.22 -1.71 -0.12; O 0.52 2.05 0.68; O -1.76 -0.77 -1.28; In 2.01 1.61 -0.65; In -0.57 -2.44 -1.22; O -2.81 0.34 0.94; Sn 1.47 -1.96 1.88; O -0.44 -1.84 2.50; In 0.85 1.75 2.71; O 0.80 2.47 -2.14; In -2.08 -0.50 2.67; O -2.33 1.67 -1.98; O 2.08 -0.08 2.80", "imaginary_wavenumber_cm⁻¹": 361}, "end": {"hydrogen_is": "H on metal", "hydrogen": [{"nearest_O_Å": 2.213, "its_metals": "In at 1.85 Å (5 O), Sn at 1.92 Å (5 O)", "Bader_charge_e": -0.43}]}, "end_over_the_start_eV": {"r²SCAN": 0.77, "HSE06": 0.77, "DD-PBE0": 0.78, "HISS": 0.86, "HSE06, relaxed": 0.78}, "barrier_eV": {"r²SCAN": 1.44, "HSE06": 1.41, "DD-PBE0": 1.41, "HISS": 1.47, "HSE06, relaxed": 1.41}, "barrier's_range_across_methods": {"eV": 0.07, "percent_of_their_mean": 5}, "zero-point_change_eV": -0.04, "rates": {"100 °C": {"prefactor_THz": 19.0, "log10_of_the_rate_per_second": {"HSE06": -5.7, "DD-PBE0": -5.8, "HISS": -6.6, "HSE06, relaxed": -5.7}, "range_in_decades": 0.9, "H's_rate_over_D's": 1.4}, "250 °C": {"prefactor_THz": 17.0, "log10_of_the_rate_per_second": {"HSE06": -0.3, "DD-PBE0": -0.4, "HISS": -0.9, "HSE06, relaxed": -0.3}, "range_in_decades": 0.6, "H's_rate_over_D's": 1.4}, "400 °C": {"prefactor_THz": 17.0, "log10_of_the_rate_per_second": {"HSE06": 2.7, "DD-PBE0": 2.6, "HISS": 2.2, "HSE06, relaxed": 2.7}, "range_in_decades": 0.5, "H's_rate_over_D's": 1.4}}, "notes": ["At the saddle, in r²SCAN, the highest filled level lies over the conduction edge or within 0.3 eV of it, so in a larger cell the band may take its electrons."]}]}], "note_on_the_runs": "A run of rough relaxations has up to four, with the time of all and the steps of the longest.", "run_times": ["rough r²SCAN relaxations of a search, in our DFT code, 10 runs (151 atoms): 123 to 1,570 s each on 4 vCPUs (AMD EPYC, Intel Xeon).", "rough r²SCAN bands, with their saddles and descents, in our DFT code, 44 runs (151 atoms): 162 to 4,174 s each on 4 vCPUs (AMD EPYC, Intel Xeon).", "r²SCAN saddle search and single point, in our DFT code, 6 runs (151 atoms): 236 to 456 s each on 8 vCPUs (AMD EPYC, Intel Xeon).", "single points in HSE06, DD-PBE0, HISS, with the search for lower states, in our DFT code, 9 runs (151 atoms): 577 to 1,650 s each on 16 vCPUs (AMD EPYC, Intel Xeon).", "HSE06 saddle search and single point, in our DFT code, 5 runs (151 atoms): 601 to 1,370 s each on 16 vCPUs (AMD EPYC, Intel Xeon).", "r²SCAN relaxation and single point, in our DFT code, 5 runs (151 atoms): 152 to 566 s each on 8 vCPUs (AMD EPYC, Intel Xeon).", "HSE06 relaxation and single point, in our DFT code, 5 runs (151 atoms): 377 to 1,247 s each on 16 vCPUs (AMD EPYC, Intel Xeon).", "the whole cell's rough r²SCAN force constants, by finite differences, in our DFT code, 8 runs (151 atoms): 164 to 273 s each on one H100.", "single points in HSE06, DD-PBE0, HISS, with the search for lower states, in our DFT code (151 atoms): 1,817 s on 32 vCPUs (Intel Xeon).", "single points in r²SCAN, HSE06, DD-PBE0, HISS, with the search for lower states, in our DFT code, 2 runs (151 atoms): 40 to 43 s each on one H100."]}